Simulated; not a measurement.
{"series": "Permittivity and gap: perovskite SrZrO₃ with 1 M for Zr and 1 N for O in 8 formula units, in the lowest arrangement found, stress-free", "what_changes": "M", "about": "These values are gathered from the members' own records, and the series may have further members that aren't given here. A pair of members is compared in the methods that have both. The methods disagree on it if two put it in opposite orders, each by more than any stated margin, and it's otherwise too close to tell if one is within that margin. Signs are counted likewise. A percentage is null where the mean size is within the margin. Agreement between methods doesn't show that they're right.", "quantities": [{"quantity": "1000 over the mean static permittivity", "methods_and_checks": ["DFT in VASP at 0 K, in small ordered cells, from structures that the learned potential PET-MAD proposed. Each functional has its own relaxations. A ferroelectric cell's permittivity is that of one frozen domain. So a dopant or strain that makes it more polar can lower it here, and yet raise it at room temperature, by bringing the Curie point nearer. No such permittivity has a check against measurements. Of the checks against measurements that bear on such cells, r²SCAN+rVV10 passed 2 and missed 1, as the members' records say. It missed the check of changes with doping and alloying. A doped cell is one arrangement in one shape of cell, either of which can decide the sign of a change."], "members": [{"member": "Nb", "note": "By formal charges, its ions' shifts give a polarisation in µC/cm² of 5 in r²SCAN+rVV10, 4.7 in PBEsol and 4.2 in the LDA. Its own record lists a doubt.", "r²SCAN+rVV10": 26.6, "PBEsol": 23.9, "LDA": 27.4}, {"member": "Ta", "note": "By formal charges, its ions' shifts give a polarisation in µC/cm² of 3.8 in r²SCAN+rVV10, 3.7 in PBEsol and 3.4 in the LDA. Its own record lists a doubt.", "r²SCAN+rVV10": 26.7, "PBEsol": 24.1, "LDA": 27.6}], "agreement": {"margin": 0.4, "all methods": {"on_each_member's_sign": {"agree": 2, "disagree": 0}, "on_each_pair's_order": {"agree": 0, "disagree": 0, "too_close_to_tell": 1}}, "PBEsol against r²SCAN+rVV10": {"on_each_member's_sign": {"agree": 2, "disagree": 0}, "on_each_pair's_order": {"agree": 0, "disagree": 0, "too_close_to_tell": 1}, "mean_difference": -2.65, "mean_absolute_difference_as_percent_of_the_mean_size": 9.9, "mean_absolute_difference_in_changes_between_members_as_percent_of_their_mean_size": null}, "LDA against r²SCAN+rVV10": {"on_each_member's_sign": {"agree": 2, "disagree": 0}, "on_each_pair's_order": {"agree": 0, "disagree": 0, "too_close_to_tell": 1}, "mean_difference": 0.85, "mean_absolute_difference_as_percent_of_the_mean_size": 3.2, "mean_absolute_difference_in_changes_between_members_as_percent_of_their_mean_size": null}}}, {"quantity": "the permittivity between fields of ±1 MV/cm along the most polarisable axis", "methods_and_checks": ["DFT in VASP at 0 K, in small ordered cells, from structures that the learned potential PET-MAD proposed. Each functional has its own relaxations. For such cells it has no check against measurements. A doped cell is one arrangement in one shape of cell, either of which can decide the sign of a change."], "members": [{"member": "Nb", "note": "Its own record lists a doubt.", "r²SCAN+rVV10": 40.1, "PBEsol": 45.6, "LDA": 39.5}, {"member": "Ta", "note": "Its own record lists a doubt.", "r²SCAN+rVV10": 38.2, "PBEsol": 43.3, "LDA": 38.1}], "agreement": {"margin": 1.2, "all methods": {"on_each_member's_sign": {"agree": 2, "disagree": 0}, "on_each_pair's_order": {"agree": 1, "disagree": 0}}, "PBEsol against r²SCAN+rVV10": {"on_each_member's_sign": {"agree": 2, "disagree": 0}, "on_each_pair's_order": {"agree": 1, "disagree": 0}, "mean_difference": 5.3, "mean_absolute_difference_as_percent_of_the_mean_size": 13.5, "mean_absolute_difference_in_changes_between_members_as_percent_of_their_mean_size": 21.1}, "LDA against r²SCAN+rVV10": {"on_each_member's_sign": {"agree": 2, "disagree": 0}, "on_each_pair's_order": {"agree": 1, "disagree": 0}, "mean_difference": -0.35, "mean_absolute_difference_as_percent_of_the_mean_size": 0.9, "mean_absolute_difference_in_changes_between_members_as_percent_of_their_mean_size": 26.3}}}, {"quantity": "the gap, in eV", "methods_and_checks": ["DFT in VASP at 0 K, in small ordered cells, from structures that the learned potential PET-MAD proposed. Each functional has its own relaxations, but for the hybrids and any G₀W₀, which are on the r²SCAN+rVV10 structures. Of the checks against measurements that bear on such cells, HSE06 passed 1 and missed none, as the members' records say. A doped cell is one arrangement in one shape of cell, either of which can decide the sign of a change."], "members": [{"member": "Nb", "note": "Its own record lists a doubt.", "r²SCAN+rVV10": 3.11, "PBEsol": 2.61, "LDA": 2.56, "HSE06": 4.2, "dielectric-dependent hybrid": 4.54}, {"member": "Ta", "note": "Its own record lists a doubt.", "r²SCAN+rVV10": 3.31, "PBEsol": 2.78, "LDA": 2.72, "HSE06": 4.32, "dielectric-dependent hybrid": 4.69}], "agreement": {"margin": 0.02, "all methods": {"on_each_member's_sign": {"agree": 2, "disagree": 0}, "on_each_pair's_order": {"agree": 1, "disagree": 0}}, "PBEsol against r²SCAN+rVV10": {"on_each_member's_sign": {"agree": 2, "disagree": 0}, "on_each_pair's_order": {"agree": 1, "disagree": 0}, "mean_difference": -0.515, "mean_absolute_difference_as_percent_of_the_mean_size": 16.0, "mean_absolute_difference_in_changes_between_members_as_percent_of_their_mean_size": 15.0}, "LDA against r²SCAN+rVV10": {"on_each_member's_sign": {"agree": 2, "disagree": 0}, "on_each_pair's_order": {"agree": 1, "disagree": 0}, "mean_difference": -0.57, "mean_absolute_difference_as_percent_of_the_mean_size": 17.8, "mean_absolute_difference_in_changes_between_members_as_percent_of_their_mean_size": 20.0}, "HSE06 against r²SCAN+rVV10": {"on_each_member's_sign": {"agree": 2, "disagree": 0}, "on_each_pair's_order": {"agree": 1, "disagree": 0}, "mean_difference": 1.05, "mean_absolute_difference_as_percent_of_the_mean_size": 32.7, "mean_absolute_difference_in_changes_between_members_as_percent_of_their_mean_size": 40.0}, "dielectric-dependent hybrid against r²SCAN+rVV10": {"on_each_member's_sign": {"agree": 2, "disagree": 0}, "on_each_pair's_order": {"agree": 1, "disagree": 0}, "mean_difference": 1.41, "mean_absolute_difference_as_percent_of_the_mean_size": 43.8, "mean_absolute_difference_in_changes_between_members_as_percent_of_their_mean_size": 25.0}}}]}